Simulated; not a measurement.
{"material": "amorphous Be₂Y₂O₅ on 4H-SiC", "family": "amorphous insulators on GaN and silicon carbide", "design": {"channel": "4H-SiC", "host": "Y", "guest": "Be", "share": 0.5, "nitrogen": 0}, "what": "one periodic stack of amorphous Be₂Y₂O₅ and 4H-SiC(0001), with two interfaces", "formula": "Be24Y24C120H24O72Si120", "method": "Quenched from the melt with the learned potential PET-MAD, and partly relaxed in r²SCAN with the channel's inner planes held. The barriers use this stack's line-up, HSE06 edges for the channel, and dielectric-dependent PBE0 edges for the vibrating glass. The channel is two mirrored halves, whose backs are capped with hydrogen and face each other across a gap.", "check_against_measurements": {"summary": "Barriers for holes were compared with 18 photoemission values from three groups, mostly of simple oxides on GaN. A change of insulator within one group's values was 0.63 eV off, against 1.03 eV for predicting no change, but among the metal oxides alone it was hardly better than predicting no change. Barriers for electrons failed the same check (1.6 eV off, no better than no change), and oxynitrides, the interface's own dipole and the other properties are unchecked.", "properties": {"barrier for holes": {"bar": "missed, with an error in a change of 0.63 eV, where 0.5 was allowed and predicting no change gives 1.03", "least_change_taken_as_resolved": "0.65 eV"}}, "failed": {"barrier for electrons": "an error in a change of 1.63 eV, against a bar of 0.50 and 1.60 for predicting no change"}}, "known_limit": "Against 12 measured cases on GaN and SiC, ten of this method's conduction edges were within about 0.8 eV, as often high as low. MgO's was about 3 eV too low, and that of an oxide of Al and Ti 1.5 eV too high. So a change in the barrier for electrons between insulators was no better than predicting none.", "caveats": ["By our own rule, a cell is partly crystallised if its cations' strongest Bragg peak is over half a perfect crystal's. Glassy ones have 0.15 to 0.4 of it, and some lie between.", "The hybrid's gaps of these glasses can miss those of real films by about 2 eV either way. Silica's is 9.9 eV against a measured 8.9 (Afanas'ev and Stesmans, 2000), and MgO's barriers on GaN are 2.3 eV for holes and 0.1 for electrons, against a measured 1.2 and 2.8 (Supardan and colleagues, 2019)."], "quench_ps": 13.8, "partly_crystallised": false, "strongest_bragg_peak_of_the_cations": 0.202, "barriers_ev": {"electrons": 0.803, "holes": 2.639}, "r2scan_gap_at_one_k_point_ev": 2.867, "largest_force_left_ev_angstrom": 0.08, "structure_from_learned_potential": {"lattice_angstrom": [[9.228, 5.328, 0.0], [-9.228, 5.328, 0.0], [0.0, 0.0, 44.788]], "sites_fractional": [["Si", 0.991, 0.4927, 0.6111], ["Si", 0.1642, 0.8288, 0.614], ["Si", 0.9983, 0.0028, 0.6133], ["Si", 0.1639, 0.331, 0.6119], ["Si", 0.3307, 0.6615, 0.6112], ["Si", 0.3351, 0.1697, 0.6138], ["Si", 0.4981, 0.4965, 0.6112], ["Si", 0.6596, 0.826, 0.6128], ["Si", 0.4955, 0.9972, 0.6099], ["Si", 0.661, 0.3343, 0.6104], ["Si", 0.8323, 0.6692, 0.6118], ["Si", 0.8226, 0.1651, 0.6129], ["C", 0.1621, 0.6614, 0.5987], ["C", 0.3283, 0.998, 0.5989], ["C", 0.1654, 0.1652, 0.5987], ["C", 0.3303, 0.4961, 0.5975], ["C", 0.4967, 0.8299, 0.5973], ["C", 0.4967, 0.3322, 0.5968], ["C", 0.6644, 0.665, 0.5975], ["C", 0.8274, 0.9982, 0.6001], ["C", 0.662, 0.1665, 0.5971], ["C", 0.8298, 0.5008, 0.5972], ["C", 0.0006, 0.8363, 0.599], ["C", 0.9939, 0.3273, 0.5983], ["Si", 0.1658, 0.6659, 0.5561], ["Si", 0.3318, 0.9997, 0.5562], ["Si", 0.1667, 0.1662, 0.5562], ["Si", 0.3327, 0.4991, 0.5555], ["Si", 0.4996, 0.8324, 0.5555], ["Si", 0.4993, 0.3331, 0.5553], ["Si", 0.6663, 0.6664, 0.5556], ["Si", 0.8321, 0.9997, 0.5565], ["Si", 0.6663, 0.1668, 0.5553], ["Si", 0.8326, 0.5005, 0.5554], ["Si", 0.0007, 0.8344, 0.5563], ["Si", 0.9987, 0.3318, 0.5558], ["C", 0.1667, 0.5, 0.5417], ["C", 0.3333, 0.8333, 0.5417], ["C", 0.1667, 1.0, 0.5417], ["C", 0.3333, 0.3333, 0.5417], ["C", 0.5, 0.6667, 0.5417], ["C", 0.5, 0.1667, 0.5417], ["C", 0.6667, 0.5, 0.5417], ["C", 0.8333, 0.8333, 0.5417], ["C", 0.6667, 1.0, 0.5417], ["C", 0.8333, 0.3333, 0.5417], ["C", 0.0, 0.6667, 0.5417], ["C", 0.0, 0.1667, 0.5417], ["Si", 0.1667, 0.5, 0.4994], ["Si", 0.3333, 0.8333, 0.4994], ["Si", 0.1667, 1.0, 0.4994], ["Si", 0.3333, 0.3333, 0.4994], ["Si", 0.5, 0.6667, 0.4994], ["Si", 0.5, 0.1667, 0.4994], ["Si", 0.6667, 0.5, 0.4994], ["Si", 0.8333, 0.8333, 0.4994], ["Si", 0.6667, 1.0, 0.4994], ["Si", 0.8333, 0.3333, 0.4994], ["Si", 0.0, 0.6667, 0.4994], ["Si", 0.0, 0.1667, 0.4994], ["C", 0.1667, 0.6667, 0.4854], ["C", 0.3333, 0.0, 0.4854], ["C", 0.1667, 0.1667, 0.4854], ["C", 0.3333, 0.5, 0.4854], ["C", 0.5, 0.8333, 0.4854], ["C", 0.5, 0.3333, 0.4854], ["C", 0.6667, 0.6667, 0.4854], ["C", 0.8333, 0.0, 0.4854], ["C", 0.6667, 0.1667, 0.4854], ["C", 0.8333, 0.5, 0.4854], ["C", 0.0, 0.8333, 0.4854], ["C", 0.0, 0.3333, 0.4854], ["Si", 0.1667, 0.6667, 0.4432], ["Si", 0.3333, 0.0, 0.4432], ["Si", 0.1667, 0.1667, 0.4432], ["Si", 0.3333, 0.5, 0.4432], ["Si", 0.5, 0.8333, 0.4432], ["Si", 0.5, 0.3333, 0.4432], ["Si", 0.6667, 0.6667, 0.4432], ["Si", 0.8333, 0.0, 0.4432], ["Si", 0.6667, 0.1667, 0.4432], ["Si", 0.8333, 0.5, 0.4432], ["Si", 0.0, 0.8333, 0.4432], ["Si", 0.0, 0.3333, 0.4432], ["C", 1.0, 0.5, 0.4293], ["C", 0.1667, 0.8333, 0.4293], ["C", 0.0, 0.0, 0.4293], ["C", 0.1667, 0.3333, 0.4293], ["C", 0.3333, 0.6667, 0.4293], ["C", 0.3333, 0.1667, 0.4293], ["C", 0.5, 0.5, 0.4293], ["C", 0.6667, 0.8333, 0.4293], ["C", 0.5, 1.0, 0.4293], ["C", 0.6667, 0.3333, 0.4293], ["C", 0.8333, 0.6667, 0.4293], ["C", 0.8333, 0.1667, 0.4293], ["Si", 1.0, 0.5, 0.387], ["Si", 0.1667, 0.8333, 0.387], ["Si", 0.0, 0.0, 0.387], ["Si", 0.1667, 0.3333, 0.387], ["Si", 0.3333, 0.6667, 0.387], ["Si", 0.3333, 0.1667, 0.387], ["Si", 0.5, 0.5, 0.387], ["Si", 0.6667, 0.8333, 0.387], ["Si", 0.5, 1.0, 0.387], ["Si", 0.6667, 0.3333, 0.387], ["Si", 0.8333, 0.6667, 0.387], ["Si", 0.8333, 0.1667, 0.387], ["C", 0.1667, 0.6667, 0.3729], ["C", 0.3333, 0.0, 0.3729], ["C", 0.1667, 0.1667, 0.3729], ["C", 0.3333, 0.5, 0.3729], ["C", 0.5, 0.8333, 0.3729], ["C", 0.5, 0.3333, 0.3729], ["C", 0.6667, 0.6667, 0.3729], ["C", 0.8333, 0.0, 0.3729], ["C", 0.6667, 0.1667, 0.3729], ["C", 0.8333, 0.5, 0.3729], ["C", 0.0, 0.8333, 0.3729], ["C", 0.0, 0.3333, 0.3729], ["H", 0.1667, 0.6667, 0.349], ["H", 0.3333, 0.0, 0.349], ["H", 0.1667, 0.1667, 0.349], ["H", 0.3333, 0.5, 0.349], ["H", 0.5, 0.8333, 0.349], ["H", 0.5, 0.3333, 0.349], ["H", 0.6667, 0.6667, 0.349], ["H", 0.8333, 0.0, 0.349], ["H", 0.6667, 0.1667, 0.349], ["H", 0.8333, 0.5, 0.349], ["H", 0.0, 0.8333, 0.349], ["H", 0.0, 0.3333, 0.349], ["Si", 0.0042, 0.5058, 0.9995], ["Si", 0.1747, 0.8395, 0.9995], ["Si", 0.0063, 0.0118, 0.9982], ["Si", 0.1699, 0.3419, 0.999], ["Si", 0.3433, 0.6731, 0.0004], ["Si", 0.3342, 0.1731, 0.0025], ["Si", 0.5007, 0.5038, 0.0012], ["Si", 0.6725, 0.8406, 0.9992], ["Si", 0.5051, 0.0047, 0.0005], ["Si", 0.6619, 0.3366, 0.0007], ["Si", 0.8336, 0.6706, 0.9988], ["Si", 0.8358, 0.1782, 0.9978], ["C", 0.1717, 0.6719, 0.0135], ["C", 0.337, 0.0051, 0.0141], ["C", 0.168, 0.1733, 0.0143], ["C", 0.3359, 0.5043, 0.0146], ["C", 0.5069, 0.8401, 0.0145], ["C", 0.5003, 0.3382, 0.0158], ["C", 0.6692, 0.6719, 0.0136], ["C", 0.838, 0.0092, 0.0123], ["C", 0.6689, 0.1731, 0.0138], ["C", 0.8342, 0.5037, 0.0128], ["C", 0.0036, 0.8391, 0.0119], ["C", 0.0023, 0.3392, 0.0134], ["Si", 0.1673, 0.6674, 0.0559], ["Si", 0.3338, 0.0004, 0.0564], ["Si", 0.1662, 0.1677, 0.0563], ["Si", 0.3335, 0.5004, 0.0564], ["Si", 0.5015, 0.8344, 0.0563], ["Si", 0.5001, 0.3341, 0.0571], ["Si", 0.6672, 0.6678, 0.056], ["Si", 0.8343, 0.002, 0.0553], ["Si", 0.6674, 0.1677, 0.0561], ["Si", 0.8335, 0.5006, 0.0558], ["Si", 0.0005, 0.8344, 0.0553], ["Si", 0.0002, 0.334, 0.0557], ["C", 0.1667, 0.5, 0.0702], ["C", 0.3333, 0.8333, 0.0702], ["C", 0.1667, 1.0, 0.0702], ["C", 0.3333, 0.3333, 0.0702], ["C", 0.5, 0.6667, 0.0702], ["C", 0.5, 0.1667, 0.0702], ["C", 0.6667, 0.5, 0.0702], ["C", 0.8333, 0.8333, 0.0702], ["C", 0.6667, 1.0, 0.0702], ["C", 0.8333, 0.3333, 0.0702], ["C", 0.0, 0.6667, 0.0702], ["C", 0.0, 0.1667, 0.0702], ["Si", 0.1667, 0.5, 0.1124], ["Si", 0.3333, 0.8333, 0.1124], ["Si", 0.1667, 1.0, 0.1124], ["Si", 0.3333, 0.3333, 0.1124], ["Si", 0.5, 0.6667, 0.1124], ["Si", 0.5, 0.1667, 0.1124], ["Si", 0.6667, 0.5, 0.1124], ["Si", 0.8333, 0.8333, 0.1124], ["Si", 0.6667, 1.0, 0.1124], ["Si", 0.8333, 0.3333, 0.1124], ["Si", 0.0, 0.6667, 0.1124], ["Si", 0.0, 0.1667, 0.1124], ["C", 0.1667, 0.6667, 0.1265], ["C", 0.3333, 0.0, 0.1265], ["C", 0.1667, 0.1667, 0.1265], ["C", 0.3333, 0.5, 0.1265], ["C", 0.5, 0.8333, 0.1265], ["C", 0.5, 0.3333, 0.1265], ["C", 0.6667, 0.6667, 0.1265], ["C", 0.8333, 0.0, 0.1265], ["C", 0.6667, 0.1667, 0.1265], ["C", 0.8333, 0.5, 0.1265], ["C", 0.0, 0.8333, 0.1265], ["C", 0.0, 0.3333, 0.1265], ["Si", 0.1667, 0.6667, 0.1687], ["Si", 0.3333, 0.0, 0.1687], ["Si", 0.1667, 0.1667, 0.1687], ["Si", 0.3333, 0.5, 0.1687], ["Si", 0.5, 0.8333, 0.1687], ["Si", 0.5, 0.3333, 0.1687], ["Si", 0.6667, 0.6667, 0.1687], ["Si", 0.8333, 0.0, 0.1687], ["Si", 0.6667, 0.1667, 0.1687], ["Si", 0.8333, 0.5, 0.1687], ["Si", 0.0, 0.8333, 0.1687], ["Si", 0.0, 0.3333, 0.1687], ["C", 1.0, 0.5, 0.1826], ["C", 0.1667, 0.8333, 0.1826], ["C", 0.0, 0.0, 0.1826], ["C", 0.1667, 0.3333, 0.1826], ["C", 0.3333, 0.6667, 0.1826], ["C", 0.3333, 0.1667, 0.1826], ["C", 0.5, 0.5, 0.1826], ["C", 0.6667, 0.8333, 0.1826], ["C", 0.5, 1.0, 0.1826], ["C", 0.6667, 0.3333, 0.1826], ["C", 0.8333, 0.6667, 0.1826], ["C", 0.8333, 0.1667, 0.1826], ["Si", 1.0, 0.5, 0.2249], ["Si", 0.1667, 0.8333, 0.2249], ["Si", 0.0, 0.0, 0.2249], ["Si", 0.1667, 0.3333, 0.2249], ["Si", 0.3333, 0.6667, 0.2249], ["Si", 0.3333, 0.1667, 0.2249], ["Si", 0.5, 0.5, 0.2249], ["Si", 0.6667, 0.8333, 0.2249], ["Si", 0.5, 1.0, 0.2249], ["Si", 0.6667, 0.3333, 0.2249], ["Si", 0.8333, 0.6667, 0.2249], ["Si", 0.8333, 0.1667, 0.2249], ["C", 0.1667, 0.6667, 0.239], ["C", 0.3333, 0.0, 0.239], ["C", 0.1667, 0.1667, 0.239], ["C", 0.3333, 0.5, 0.239], ["C", 0.5, 0.8333, 0.239], ["C", 0.5, 0.3333, 0.239], ["C", 0.6667, 0.6667, 0.239], ["C", 0.8333, 0.0, 0.239], ["C", 0.6667, 0.1667, 0.239], ["C", 0.8333, 0.5, 0.239], ["C", 0.0, 0.8333, 0.239], ["C", 0.0, 0.3333, 0.239], ["H", 0.1667, 0.6667, 0.2628], ["H", 0.3333, 0.0, 0.2628], ["H", 0.1667, 0.1667, 0.2628], ["H", 0.3333, 0.5, 0.2628], ["H", 0.5, 0.8333, 0.2628], ["H", 0.5, 0.3333, 0.2628], ["H", 0.6667, 0.6667, 0.2628], ["H", 0.8333, 0.0, 0.2628], ["H", 0.6667, 0.1667, 0.2628], ["H", 0.8333, 0.5, 0.2628], ["H", 0.0, 0.8333, 0.2628], ["H", 0.0, 0.3333, 0.2628], ["Y", 0.3059, 0.1691, 0.727], ["Be", 0.7712, 0.8953, 0.7525], ["Be", 0.1478, 0.4304, 0.8866], ["O", 0.3446, 0.1905, 0.9657], ["O", 0.0242, 0.0267, 0.9613], ["Be", 0.6845, 0.4042, 0.7101], ["Y", 0.6177, 0.6486, 0.8066], ["O", 0.6013, 0.8004, 0.9018], ["Be", 0.9074, 0.6966, 0.8259], ["O", 0.0129, 0.658, 0.9086], ["O", 0.5003, 0.4971, 0.6479], ["O", 0.1496, 0.4775, 0.7428], ["O", 0.6889, 0.085, 0.8194], ["O", 0.8089, 0.3682, 0.696], ["Y", 0.2377, 0.9516, 0.8651], ["O", 0.0065, 0.5116, 0.9627], ["O", 0.7233, 0.7327, 0.7612], ["O", 0.6445, 0.8008, 0.6496], ["O", 0.0429, 0.2103, 0.6978], ["O", 0.6026, 0.0387, 0.6988], ["O", 0.5105, 0.0054, 0.9639], ["Y", 0.2024, 0.6619, 0.9352], ["O", 0.1951, 0.1134, 0.8399], ["O", 0.4472, 0.1061, 0.8422], ["O", 0.7918, 0.1726, 0.6508], ["O", 0.8439, 0.8105, 0.8267], ["O", 0.3602, 0.1985, 0.6494], ["Y", 0.2125, 0.4539, 0.6943], ["O", 0.1011, 0.7232, 0.7501], ["Y", 0.8583, 0.2366, 0.8601], ["O", 0.7948, 0.5719, 0.8029], ["Be", 0.4951, 0.643, 0.6606], ["Y", 0.3839, 0.2137, 0.8045], ["O", 0.516, 0.3384, 0.6993], ["Y", 0.3503, 0.8283, 0.6803], ["O", 0.7235, 0.3292, 0.8466], ["Y", 0.6446, 0.6604, 0.9315], ["Be", 0.0356, 0.6088, 0.874], ["O", 0.4307, 0.3044, 0.9178], ["Be", 0.4865, 0.3431, 0.9522], ["O", 0.6175, 0.2809, 0.799], ["Y", 0.1923, 0.2231, 0.9287], ["O", 0.3639, 0.8892, 0.9019], ["O", 0.3584, 0.7517, 0.7408], ["Be", 0.1567, 0.7587, 0.7818], ["O", 0.1476, 0.2856, 0.8823], ["Be", 0.6126, 0.1833, 0.8265], ["O", 0.4559, 0.1598, 0.7578], ["O", 0.012, 0.4447, 0.8795], ["O", 0.7141, 0.1681, 0.7588], ["Be", 0.6923, 0.4214, 0.8191], ["O", 0.6803, 0.8423, 0.9623], ["O", 0.1676, 0.8096, 0.6504], ["Be", 0.2771, 0.4665, 0.7556], ["Be", 0.6318, 0.2681, 0.7647], ["Be", 0.7441, 0.0865, 0.7844], ["O", 0.1959, 0.12, 0.7733], ["Be", 0.591, 0.9161, 0.8149], ["O", 0.7763, 0.9363, 0.7197], ["Be", 0.0609, 0.1768, 0.6656], ["O", 0.6349, 0.3364, 0.9637], ["O", 0.4565, 0.6276, 0.6943], ["O", 0.6578, 0.3359, 0.6473], ["O", 0.8279, 0.6713, 0.9618], ["O", 0.8459, 0.0254, 0.7756], ["Be", 0.1106, 0.1798, 0.8559], ["Be", 0.1399, 0.8417, 0.724], ["Be", 0.192, 0.6385, 0.7349], ["O", 0.1539, 0.3225, 0.6485], ["O", 0.4125, 0.5736, 0.7755], ["Y", 0.0101, 0.0111, 0.803], ["O", 0.1731, 0.347, 0.963], ["Y", 0.836, 0.1725, 0.7174], ["O", 0.5753, 0.8005, 0.8379], ["O", 0.1585, 0.6341, 0.6989], ["O", 0.9572, 0.4647, 0.6471], ["Y", 0.8566, 0.6316, 0.7539], ["O", 0.0813, 0.7887, 0.8093], ["O", 0.266, 0.7239, 0.7965], ["O", 0.8256, 0.1921, 0.9613], ["O", 0.8518, 0.7878, 0.9001], ["O", 0.1904, 0.0227, 0.9071], ["O", 0.8246, 0.0833, 0.8936], ["Y", 0.6788, 0.0119, 0.9312], ["Y", 0.8343, 0.8389, 0.6836], ["Y", 0.5628, 0.3332, 0.8768], ["O", 0.7561, 0.5967, 0.706], ["Y", 0.0148, 0.8467, 0.9354], ["O", 0.191, 0.8458, 0.9622], ["Be", 0.3955, 0.7234, 0.7745], ["O", 0.5025, 0.49, 0.9643], ["O", 0.294, 0.9537, 0.715], ["Be", 0.8015, 0.3364, 0.6614], ["Y", 0.7871, 0.8955, 0.8678], ["O", 0.7201, 0.5124, 0.9039], ["O", 0.9229, 0.644, 0.8577], ["O", 0.5479, 0.8759, 0.7825], ["O", 0.36, 0.6777, 0.9647], ["Be", 0.8648, 0.6481, 0.8898], ["Be", 0.1797, 0.7249, 0.8233], ["Y", 0.4922, 0.9838, 0.7432], ["Y", 0.408, 0.0738, 0.9314], ["O", 0.8452, 0.6865, 0.648], ["Be", 0.5014, 0.3334, 0.6637], ["O", 0.961, 0.1185, 0.8399], ["O", 0.9937, 0.0221, 0.6506], ["Y", 0.5436, 0.5511, 0.7269], ["O", 0.6345, 0.1996, 0.9086], ["O", 0.2766, 0.5613, 0.9005], ["O", 0.5391, 0.4325, 0.8312], ["O", 0.1976, 0.7209, 0.8563], ["O", 0.0056, 0.8255, 0.7096], ["O", 0.5, 0.9917, 0.6464], ["Be", 0.6343, 0.0698, 0.6658], ["O", 0.3487, 0.6563, 0.6477], ["Y", 0.4117, 0.7486, 0.875], ["Y", 0.815, 0.4027, 0.932], ["Y", 0.9608, 0.6218, 0.68], ["O", 0.3181, 0.3811, 0.7325], ["O", 0.6917, 0.4125, 0.7462]]}, "structure_after_r2scan": {"lattice_angstrom": [[9.228, 5.328, 0.0], [-9.228, 5.328, 0.0], [0.0, 0.0, 44.788]], "sites_fractional": [["Si", 0.9918, 0.491, 0.611], ["Si", 0.1644, 0.8274, 0.6137], ["Si", 0.9994, 0.0017, 0.6127], ["Si", 0.1649, 0.3304, 0.6116], ["Si", 0.3313, 0.6607, 0.6111], ["Si", 0.3363, 0.1677, 0.6138], ["Si", 0.4985, 0.4979, 0.6117], ["Si", 0.6613, 0.8261, 0.6127], ["Si", 0.4967, 0.9961, 0.6098], ["Si", 0.6618, 0.3321, 0.6106], ["Si", 0.8322, 0.6678, 0.6121], ["Si", 0.8243, 0.1631, 0.6123], ["C", 0.1623, 0.6602, 0.5987], ["C", 0.3293, 0.9968, 0.5988], ["C", 0.1671, 0.1647, 0.5987], ["C", 0.3303, 0.4956, 0.5974], ["C", 0.4976, 0.8293, 0.5973], ["C", 0.4978, 0.3323, 0.5974], ["C", 0.6655, 0.6648, 0.5976], ["C", 0.8288, 0.9973, 0.5996], ["C", 0.6629, 0.1653, 0.597], ["C", 0.83, 0.4993, 0.5976], ["C", 0.0007, 0.8347, 0.599], ["C", 0.9951, 0.3265, 0.5981], ["Si", 0.1658, 0.6654, 0.556], ["Si", 0.3319, 0.9994, 0.5562], ["Si", 0.1672, 0.1661, 0.5562], ["Si", 0.3327, 0.499, 0.5555], ["Si", 0.4998, 0.8322, 0.5555], ["Si", 0.4995, 0.3333, 0.5556], ["Si", 0.6665, 0.6663, 0.5557], ["Si", 0.8322, 0.9994, 0.5563], ["Si", 0.6663, 0.1666, 0.5552], ["Si", 0.8324, 0.5002, 0.5556], ["Si", 0.0006, 0.8341, 0.5563], ["Si", 0.9989, 0.3317, 0.5557], ["C", 0.1667, 0.5, 0.5417], ["C", 0.3333, 0.8333, 0.5417], ["C", 0.1667, 1.0, 0.5417], ["C", 0.3333, 0.3333, 0.5417], ["C", 0.5, 0.6667, 0.5417], ["C", 0.5, 0.1667, 0.5417], ["C", 0.6667, 0.5, 0.5417], ["C", 0.8333, 0.8333, 0.5417], ["C", 0.6667, 1.0, 0.5417], ["C", 0.8333, 0.3333, 0.5417], ["C", 0.0, 0.6667, 0.5417], ["C", 0.0, 0.1667, 0.5417], ["Si", 0.1667, 0.5, 0.4994], ["Si", 0.3333, 0.8333, 0.4994], ["Si", 0.1667, 1.0, 0.4994], ["Si", 0.3333, 0.3333, 0.4994], ["Si", 0.5, 0.6667, 0.4994], ["Si", 0.5, 0.1667, 0.4994], ["Si", 0.6667, 0.5, 0.4994], ["Si", 0.8333, 0.8333, 0.4994], ["Si", 0.6667, 1.0, 0.4994], ["Si", 0.8333, 0.3333, 0.4994], ["Si", 0.0, 0.6667, 0.4994], ["Si", 0.0, 0.1667, 0.4994], ["C", 0.1667, 0.6667, 0.4854], ["C", 0.3333, 0.0, 0.4854], ["C", 0.1667, 0.1667, 0.4854], ["C", 0.3333, 0.5, 0.4854], ["C", 0.5, 0.8333, 0.4854], ["C", 0.5, 0.3333, 0.4854], ["C", 0.6667, 0.6667, 0.4854], ["C", 0.8333, 0.0, 0.4854], ["C", 0.6667, 0.1667, 0.4854], ["C", 0.8333, 0.5, 0.4854], ["C", 0.0, 0.8333, 0.4854], ["C", 0.0, 0.3333, 0.4854], ["Si", 0.1667, 0.6667, 0.4432], ["Si", 0.3333, 0.0, 0.4432], ["Si", 0.1667, 0.1667, 0.4432], ["Si", 0.3333, 0.5, 0.4432], ["Si", 0.5, 0.8333, 0.4432], ["Si", 0.5, 0.3333, 0.4432], ["Si", 0.6667, 0.6667, 0.4432], ["Si", 0.8333, 0.0, 0.4432], ["Si", 0.6667, 0.1667, 0.4432], ["Si", 0.8333, 0.5, 0.4432], ["Si", 0.0, 0.8333, 0.4432], ["Si", 0.0, 0.3333, 0.4432], ["C", 1.0, 0.5, 0.4293], ["C", 0.1667, 0.8333, 0.4293], ["C", 0.0, 0.0, 0.4293], ["C", 0.1667, 0.3333, 0.4293], ["C", 0.3333, 0.6667, 0.4293], ["C", 0.3333, 0.1667, 0.4293], ["C", 0.5, 0.5, 0.4293], ["C", 0.6667, 0.8333, 0.4293], ["C", 0.5, 1.0, 0.4293], ["C", 0.6667, 0.3333, 0.4293], ["C", 0.8333, 0.6667, 0.4293], ["C", 0.8333, 0.1667, 0.4293], ["Si", 1.0, 0.5, 0.387], ["Si", 0.1667, 0.8333, 0.387], ["Si", 0.0, 0.0, 0.387], ["Si", 0.1667, 0.3333, 0.387], ["Si", 0.3333, 0.6667, 0.387], ["Si", 0.3333, 0.1667, 0.387], ["Si", 0.5, 0.5, 0.387], ["Si", 0.6667, 0.8333, 0.387], ["Si", 0.5, 1.0, 0.387], ["Si", 0.6667, 0.3333, 0.387], ["Si", 0.8333, 0.6667, 0.387], ["Si", 0.8333, 0.1667, 0.387], ["C", 0.1667, 0.6667, 0.3729], ["C", 0.3333, 0.0, 0.3729], ["C", 0.1667, 0.1667, 0.3729], ["C", 0.3333, 0.5, 0.3729], ["C", 0.5, 0.8333, 0.3729], ["C", 0.5, 0.3333, 0.3729], ["C", 0.6667, 0.6667, 0.3729], ["C", 0.8333, 0.0, 0.3729], ["C", 0.6667, 0.1667, 0.3729], ["C", 0.8333, 0.5, 0.3729], ["C", 0.0, 0.8333, 0.3729], ["C", 0.0, 0.3333, 0.3729], ["H", 0.1667, 0.6667, 0.349], ["H", 0.3333, 0.0, 0.349], ["H", 0.1667, 0.1667, 0.349], ["H", 0.3333, 0.5, 0.349], ["H", 0.5, 0.8333, 0.349], ["H", 0.5, 0.3333, 0.349], ["H", 0.6667, 0.6667, 0.349], ["H", 0.8333, 0.0, 0.349], ["H", 0.6667, 0.1667, 0.349], ["H", 0.8333, 0.5, 0.349], ["H", 0.0, 0.8333, 0.349], ["H", 0.0, 0.3333, 0.349], ["Si", 0.0027, 0.5022, 0.9997], ["Si", 0.1741, 0.8358, 0.9996], ["Si", 0.006, 0.0084, 0.9982], ["Si", 0.1688, 0.3382, 0.9991], ["Si", 0.3422, 0.6699, 0.0006], ["Si", 0.334, 0.1697, 0.0026], ["Si", 0.4996, 0.4998, 0.0014], ["Si", 0.6709, 0.8356, 0.9993], ["Si", 0.5046, 0.001, 0.0008], ["Si", 0.6621, 0.3337, 0.001], ["Si", 0.8334, 0.6679, 0.9993], ["Si", 0.8343, 0.1734, 0.9978], ["C", 0.1705, 0.6685, 0.0136], ["C", 0.3366, 0.0022, 0.0141], ["C", 0.1678, 0.1705, 0.0142], ["C", 0.3351, 0.5011, 0.0145], ["C", 0.5061, 0.8366, 0.0147], ["C", 0.5, 0.3351, 0.0159], ["C", 0.6682, 0.6682, 0.0138], ["C", 0.8371, 0.0054, 0.0121], ["C", 0.6685, 0.1701, 0.0139], ["C", 0.8338, 0.5012, 0.0131], ["C", 0.0036, 0.8367, 0.012], ["C", 0.001, 0.3357, 0.0133], ["Si", 0.1672, 0.6667, 0.0559], ["Si", 0.3337, 0.9999, 0.0564], ["Si", 0.1662, 0.1673, 0.0562], ["Si", 0.3333, 0.4998, 0.0563], ["Si", 0.5014, 0.8338, 0.0563], ["Si", 0.5, 0.3336, 0.0571], ["Si", 0.6667, 0.667, 0.0561], ["Si", 0.8341, 0.0014, 0.0552], ["Si", 0.6673, 0.1673, 0.0561], ["Si", 0.8333, 0.5, 0.0559], ["Si", 0.0006, 0.834, 0.0554], ["Si", 0.9999, 0.3333, 0.0557], ["C", 0.1667, 0.5, 0.0702], ["C", 0.3333, 0.8333, 0.0702], ["C", 0.1667, 1.0, 0.0702], ["C", 0.3333, 0.3333, 0.0702], ["C", 0.5, 0.6667, 0.0702], ["C", 0.5, 0.1667, 0.0702], ["C", 0.6667, 0.5, 0.0702], ["C", 0.8333, 0.8333, 0.0702], ["C", 0.6667, 1.0, 0.0702], ["C", 0.8333, 0.3333, 0.0702], ["C", 0.0, 0.6667, 0.0702], ["C", 0.0, 0.1667, 0.0702], ["Si", 0.1667, 0.5, 0.1124], ["Si", 0.3333, 0.8333, 0.1124], ["Si", 0.1667, 1.0, 0.1124], ["Si", 0.3333, 0.3333, 0.1124], ["Si", 0.5, 0.6667, 0.1124], ["Si", 0.5, 0.1667, 0.1124], ["Si", 0.6667, 0.5, 0.1124], ["Si", 0.8333, 0.8333, 0.1124], ["Si", 0.6667, 1.0, 0.1124], ["Si", 0.8333, 0.3333, 0.1124], ["Si", 0.0, 0.6667, 0.1124], ["Si", 0.0, 0.1667, 0.1124], ["C", 0.1667, 0.6667, 0.1265], ["C", 0.3333, 0.0, 0.1265], ["C", 0.1667, 0.1667, 0.1265], ["C", 0.3333, 0.5, 0.1265], ["C", 0.5, 0.8333, 0.1265], ["C", 0.5, 0.3333, 0.1265], ["C", 0.6667, 0.6667, 0.1265], ["C", 0.8333, 0.0, 0.1265], ["C", 0.6667, 0.1667, 0.1265], ["C", 0.8333, 0.5, 0.1265], ["C", 0.0, 0.8333, 0.1265], ["C", 0.0, 0.3333, 0.1265], ["Si", 0.1667, 0.6667, 0.1687], ["Si", 0.3333, 0.0, 0.1687], ["Si", 0.1667, 0.1667, 0.1687], ["Si", 0.3333, 0.5, 0.1687], ["Si", 0.5, 0.8333, 0.1687], ["Si", 0.5, 0.3333, 0.1687], ["Si", 0.6667, 0.6667, 0.1687], ["Si", 0.8333, 0.0, 0.1687], ["Si", 0.6667, 0.1667, 0.1687], ["Si", 0.8333, 0.5, 0.1687], ["Si", 0.0, 0.8333, 0.1687], ["Si", 0.0, 0.3333, 0.1687], ["C", 1.0, 0.5, 0.1826], ["C", 0.1667, 0.8333, 0.1826], ["C", 0.0, 0.0, 0.1826], ["C", 0.1667, 0.3333, 0.1826], ["C", 0.3333, 0.6667, 0.1826], ["C", 0.3333, 0.1667, 0.1826], ["C", 0.5, 0.5, 0.1826], ["C", 0.6667, 0.8333, 0.1826], ["C", 0.5, 1.0, 0.1826], ["C", 0.6667, 0.3333, 0.1826], ["C", 0.8333, 0.6667, 0.1826], ["C", 0.8333, 0.1667, 0.1826], ["Si", 1.0, 0.5, 0.2249], ["Si", 0.1667, 0.8333, 0.2249], ["Si", 0.0, 0.0, 0.2249], ["Si", 0.1667, 0.3333, 0.2249], ["Si", 0.3333, 0.6667, 0.2249], ["Si", 0.3333, 0.1667, 0.2249], ["Si", 0.5, 0.5, 0.2249], ["Si", 0.6667, 0.8333, 0.2249], ["Si", 0.5, 1.0, 0.2249], ["Si", 0.6667, 0.3333, 0.2249], ["Si", 0.8333, 0.6667, 0.2249], ["Si", 0.8333, 0.1667, 0.2249], ["C", 0.1667, 0.6667, 0.239], ["C", 0.3333, 0.0, 0.239], ["C", 0.1667, 0.1667, 0.239], ["C", 0.3333, 0.5, 0.239], ["C", 0.5, 0.8333, 0.239], ["C", 0.5, 0.3333, 0.239], ["C", 0.6667, 0.6667, 0.239], ["C", 0.8333, 0.0, 0.239], ["C", 0.6667, 0.1667, 0.239], ["C", 0.8333, 0.5, 0.239], ["C", 0.0, 0.8333, 0.239], ["C", 0.0, 0.3333, 0.239], ["H", 0.1667, 0.6667, 0.2628], ["H", 0.3333, 0.0, 0.2628], ["H", 0.1667, 0.1667, 0.2628], ["H", 0.3333, 0.5, 0.2628], ["H", 0.5, 0.8333, 0.2628], ["H", 0.5, 0.3333, 0.2628], ["H", 0.6667, 0.6667, 0.2628], ["H", 0.8333, 0.0, 0.2628], ["H", 0.6667, 0.1667, 0.2628], ["H", 0.8333, 0.5, 0.2628], ["H", 0.0, 0.8333, 0.2628], ["H", 0.0, 0.3333, 0.2628], ["Y", 0.308, 0.1574, 0.7284], ["Be", 0.7738, 0.8755, 0.7525], ["Be", 0.1434, 0.4153, 0.888], ["O", 0.3457, 0.1853, 0.9657], ["O", 0.0258, 0.0223, 0.9612], ["Be", 0.6914, 0.3882, 0.7112], ["Y", 0.615, 0.6288, 0.8062], ["O", 0.5987, 0.7836, 0.9021], ["Be", 0.903, 0.6772, 0.8265], ["O", 0.0237, 0.6629, 0.9078], ["O", 0.4992, 0.5078, 0.6478], ["O", 0.1533, 0.4682, 0.7422], ["O", 0.6874, 0.062, 0.8217], ["O", 0.8138, 0.3536, 0.6962], ["Y", 0.2363, 0.9325, 0.8666], ["O", 0.0026, 0.5062, 0.9628], ["O", 0.7215, 0.7104, 0.7605], ["O", 0.6489, 0.8071, 0.6497], ["O", 0.0438, 0.2031, 0.6975], ["O", 0.6087, 0.031, 0.6984], ["O", 0.5102, 0.9986, 0.9644], ["Y", 0.2001, 0.6509, 0.9354], ["O", 0.1954, 0.0942, 0.8411], ["O", 0.4463, 0.0826, 0.8434], ["O", 0.7953, 0.1666, 0.6504], ["O", 0.8395, 0.7891, 0.8272], ["O", 0.3618, 0.1877, 0.6498], ["Y", 0.2179, 0.4503, 0.6931], ["O", 0.1004, 0.7124, 0.7502], ["Y", 0.866, 0.2235, 0.8596], ["O", 0.7924, 0.5503, 0.8036], ["Be", 0.4973, 0.6478, 0.6604], ["Y", 0.3844, 0.1912, 0.8058], ["O", 0.5212, 0.3168, 0.7002], ["Y", 0.3458, 0.8267, 0.6786], ["O", 0.7242, 0.3103, 0.8476], ["Y", 0.6468, 0.6487, 0.9321], ["Be", 0.0356, 0.5962, 0.8747], ["O", 0.4352, 0.3008, 0.9181], ["Be", 0.4885, 0.3364, 0.9526], ["O", 0.6174, 0.2578, 0.8003], ["Y", 0.197, 0.219, 0.9292], ["O", 0.3635, 0.8733, 0.9029], ["O", 0.3576, 0.7401, 0.7422], ["Be", 0.1585, 0.7464, 0.7818], ["O", 0.1399, 0.27, 0.8821], ["Be", 0.6126, 0.161, 0.8281], ["O", 0.4558, 0.1415, 0.759], ["O", 0.0063, 0.4307, 0.8829], ["O", 0.7135, 0.145, 0.7599], ["Be", 0.6903, 0.3998, 0.8198], ["O", 0.6778, 0.8326, 0.9625], ["O", 0.1661, 0.8076, 0.65], ["Be", 0.2822, 0.4579, 0.7547], ["Be", 0.633, 0.2453, 0.766], ["Be", 0.7262, 0.0453, 0.7846], ["O", 0.1975, 0.1064, 0.7744], ["Be", 0.5843, 0.8959, 0.8167], ["O", 0.7795, 0.9246, 0.7204], ["Be", 0.0624, 0.1742, 0.665], ["O", 0.6368, 0.3324, 0.964], ["O", 0.4603, 0.6281, 0.6946], ["O", 0.6594, 0.3261, 0.6479], ["O", 0.8289, 0.6699, 0.9623], ["O", 0.8402, 0.9959, 0.7772], ["Be", 0.1105, 0.1611, 0.8565], ["Be", 0.1379, 0.8301, 0.724], ["Be", 0.1938, 0.6293, 0.7347], ["O", 0.1549, 0.3202, 0.6484], ["O", 0.4113, 0.5617, 0.7763], ["Y", 0.0093, 0.99, 0.8035], ["O", 0.1703, 0.341, 0.9629], ["Y", 0.8392, 0.1644, 0.7181], ["O", 0.5675, 0.7752, 0.8382], ["O", 0.1606, 0.6291, 0.699], ["O", 0.9584, 0.4599, 0.6471], ["Y", 0.8556, 0.6076, 0.7552], ["O", 0.0792, 0.7718, 0.8094], ["O", 0.2662, 0.7105, 0.7971], ["O", 0.8216, 0.1835, 0.961], ["O", 0.8517, 0.777, 0.9], ["O", 0.1934, 0.0157, 0.9077], ["O", 0.8129, 0.0672, 0.893], ["Y", 0.6717, 0.9956, 0.9314], ["Y", 0.8432, 0.8434, 0.6823], ["Y", 0.5675, 0.3213, 0.8778], ["O", 0.7607, 0.5738, 0.7074], ["Y", 0.0149, 0.8405, 0.9358], ["O", 0.1908, 0.8399, 0.9623], ["Be", 0.3954, 0.7108, 0.7752], ["O", 0.5015, 0.4829, 0.9645], ["O", 0.2935, 0.9433, 0.7154], ["Be", 0.8069, 0.3268, 0.6614], ["Y", 0.7816, 0.8794, 0.8674], ["O", 0.7274, 0.5004, 0.9046], ["O", 0.9216, 0.6271, 0.8581], ["O", 0.5517, 0.868, 0.7835], ["O", 0.3582, 0.6738, 0.965], ["Be", 0.869, 0.6389, 0.8904], ["Be", 0.1774, 0.7089, 0.8236], ["Y", 0.4939, 0.9697, 0.7421], ["Y", 0.4046, 0.062, 0.9321], ["O", 0.8445, 0.6825, 0.6485], ["Be", 0.508, 0.2935, 0.6656], ["O", 0.9613, 0.0972, 0.8405], ["O", 0.9958, 0.0202, 0.6501], ["Y", 0.5496, 0.5417, 0.7242], ["O", 0.6268, 0.184, 0.9097], ["O", 0.275, 0.5437, 0.9016], ["O", 0.5381, 0.4123, 0.8314], ["O", 0.1951, 0.7006, 0.8566], ["O", 0.0068, 0.818, 0.7088], ["O", 0.5028, 0.9915, 0.6463], ["Be", 0.6396, 0.0588, 0.6653], ["O", 0.3489, 0.6578, 0.6477], ["Y", 0.4087, 0.7298, 0.8757], ["Y", 0.8137, 0.3796, 0.9324], ["Y", 0.9594, 0.6137, 0.6799], ["O", 0.325, 0.3737, 0.7316], ["O", 0.6973, 0.3885, 0.7473]]}, "definitions": "The barrier for holes is the channel's valence edge less the insulator's, and that for electrons is the insulator's conduction edge less the channel's. By our own rule, the glass's valence edge passes over one filled level for every 20 anions, which in oxides usually puts it 0.2 to 0.7 eV under the highest, and with nitrogen can put it further. Its conduction edge passes over up to as many empty levels that are spread over fewer than ten atoms.", "run_times": ["r²SCAN and HSE06 on the channel's crystal (8 atoms): 8 s on 16 vCPUs (Intel Xeon).", "melt, quench and vibrations of the glass with PET-MAD, 6 runs (117 atoms): 1,626 to 2,444 s each on 4 vCPUs (AMD EPYC).", "r²SCAN relaxation of the glass in the DFT code, 6 runs (117 atoms): 111 to 686 s each on 16 vCPUs (AMD EPYC, Intel Xeon).", "levels of the glass in the DFT code, once with HSE06 and twice with dielectric-dependent PBE0, 6 runs (117 atoms): 167 to 436 s each on 16 vCPUs (AMD EPYC, Intel Xeon).", "melt and quench of the insulator on the channel with PET-MAD, 10 runs (288 atoms): 815 to 1,579 s each on 16 vCPUs (AMD EPYC, Intel Xeon).", "r²SCAN relaxation of the stack in the DFT code, 10 runs (384 atoms): 154 to 683 s each on 16 vCPUs (AMD EPYC, Intel Xeon)."]}